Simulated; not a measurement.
{"formula": "Tl2BaNb2O7", "space_group": "C2/m", "property": "electric field gradients and quadrupole couplings", "method": {"name": "r²SCAN+rVV10", "program": "dft", "known_error": "In our tests on 74 crystals, 83 quadrupole couplings of various elements lay typically 10% from the measured ones, and within 25% four times in five, though small ones can be far off."}, "notes": ["The gradients are for atoms at rest. Vzz is the tensor's principal value of largest size. A coupling is the size of eQVzz/h, for the isotope's tabulated quadrupole moment Q (Stone, IAEA, INDC(NDS)-0833, 2021). A site's number counts its element's sites in the structure's order.", "Spin–orbit coupling is left out, which can move the gradients at and beside Tl. In our tests it moved some heavy elements' by next to nothing, and Bi's in Bi₂Se₃ by over half.", "We haven't compared a gradient at Tl with measurement, so the known error doesn't cover it.", "The remaining notes are on the crystal's structure and ground state.", "The gap in r²SCAN+rVV10 is typically 20 to 30% too narrow, by our tests."], "caution": "Some of these results are doubtful; see the notes after them.", "values": {"sites": {"Tl": {"Vzz_1e21_V_per_m2": -10.3, "asymmetry": 0.32}, "Ba": {"Vzz_1e21_V_per_m2": 2.67, "asymmetry": 0.09, "isotope": "137Ba", "quadrupole_coupling_size_MHz": 15.2, "highest_NQR_line_MHz": 7.63}, "Nb": {"Vzz_1e21_V_per_m2": -7.31, "asymmetry": 0.24, "Vzz_axis": "towards a neighbouring O", "isotope": "93Nb", "quadrupole_coupling_size_MHz": 56.6, "highest_NQR_line_MHz": 9.38}, "O1": {"Vzz_1e21_V_per_m2": 2.58, "asymmetry": 0.13, "isotope": "17O", "quadrupole_coupling_size_MHz": 1.6, "highest_NQR_line_MHz": 0.478}, "O2": {"Vzz_1e21_V_per_m2": -2.94, "asymmetry": 0.11, "isotope": "17O", "quadrupole_coupling_size_MHz": 1.82, "highest_NQR_line_MHz": 0.545}, "O3": {"Vzz_1e21_V_per_m2": -2.11, "asymmetry": 0.91, "isotope": "17O", "quadrupole_coupling_size_MHz": 1.3, "highest_NQR_line_MHz": 0.35}}}, "structure": {"cell": {"a": 5.713, "b": 5.681, "c": 11.465, "beta": 100.59}, "sites": [["Tl", "4i", 0.187, 0, 0.3942], ["Ba", "2a", 0, 0, 0], ["Nb", "4i", 0.4118, 0, 0.8094], ["O", "2b", 0, 0.5, 0], ["O", "4i", 0.3826, 0, 0.6463], ["O", "8j", 0.1902, 0.2509, 0.8239]], "relaxed_in": "r²SCAN+rVV10", "starting_structure": "a calculated one from the Alexandria database"}, "ground_state": {"method": "r²SCAN+rVV10", "program": "dft", "energy_above_hull_meV_per_atom": 0, "magnetic_order": "none"}, "notes_on_the_results": {"notes": ["By Löwdin's projections, Nb's d orbitals hold 3.07 electrons, and dxy + dx²−y² − (dxz + dyz)/2 − dz² is −0.12, with z along the axis of Vzz. These counts move charge from anions to cations, so they compare only between sites with like neighbours, and to about 0.03 electron. A positive imbalance makes Vzz more positive, but uneven p orbitals, which aren't counted, often outweigh it.", "Where the asymmetry is near 1, Vzz's sign and axis say little."]}, "run_times": {"this_property": ["r²SCAN+rVV10 single point with electric field gradients (12 atoms, 243 k-points): 10 s on 16 vCPUs (Intel Xeon).", "r²SCAN+rVV10 single point (12 atoms, 243 k-points): 10 s on 16 vCPUs (Intel Xeon).", "Together these used 5.3 vCPU-minutes."]}}